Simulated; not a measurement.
{"formula": "Li4Ni5O10", "space_group": "P-1", "property": "Bader charges", "method": {"name": "r²SCAN+U (U = 2.4 eV on Ni), with Bader's analysis of the density", "program": "our DFT code", "known_error": "In our tests on over 100 crystals, our DFT code's and VASP's mean charges of an element differed by 0.01 e in the median, and by about 0.3 e at most, in perchlorates, where our DFT code's match a calculation with all the electrons."}, "notes": ["Sites are numbered by element in the order of the structure's list, and are given only where an element's atoms differ by 0.05 e or more.", "A Bader charge is not an oxidation state: in a salt it's usually smaller, and in an alloy it also counts how the atoms share the space.", "Our own script averages the atoms' charges, and gives any maximum of the density on a bond between two like atoms of a non-metal or metalloid to those atoms.", "The remaining notes are on the crystal's structure and ground state.", "In our tests on oxides of divalent Mn or Ni, the gap in r²SCAN with a U was mostly too narrow, by up to 1.8 eV.", "r²SCAN+U can choose the wrong magnetic order, or give one to a crystal that really has none."], "values": {"mean_charges_e": {"Li": 0.91, "Ni": 1.45, "O": -1.09}, "charges_of_unlike_sites_e": {"Ni1": 1.31, "Ni2": 1.44, "Ni3": 1.52, "O1": -1.15, "O2": -1.05, "O3": -1.07, "O4": -1.04, "O5": -1.11}, "mean_basin_volumes_Å3": {"Li": 2.9, "Ni": 7.3, "O": 11.8}}, "structure": {"cell": {"a": 5.032, "b": 5.768, "c": 6.354, "alpha": 104.72, "beta": 96.67, "gamma": 107.58}, "sites": [["Li", "2i", 0.1966, 0.8853, 0.3903], ["Li", "2i", 0.3996, 0.307, 0.8117], ["Ni", "1a", 0, 0, 0], ["Ni", "2i", 0.2031, 0.4029, 0.3997], ["Ni", "2i", 0.3952, 0.7973, 0.7978], ["O", "2i", 0.1041, 0.9185, 0.7007], ["O", "2i", 0.1241, 0.4662, 0.6839], ["O", "2i", 0.3266, 0.337, 0.1267], ["O", "2i", 0.3327, 0.8745, 0.0913], ["O", "2i", 0.4793, 0.7381, 0.514]], "relaxed_in": "r²SCAN+U (U = 2.4 eV on Ni)", "starting_structure": "a calculated one from the Materials Project"}, "ground_state": {"method": "r²SCAN+U", "program": "our DFT code", "energy_above_hull_meV_per_atom": 17, "magnetic_order": "antiferromagnetic"}, "run_times": {"this_property": ["Our DFT code, r²SCAN+U single point with Bader charges (38 atoms, 126 k-points, spin-polarised): 97 s on 16 vCPUs (Intel Xeon)."]}}